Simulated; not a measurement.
{"formula": "Fe2Si", "space_group": "P-3m1", "property": "surface energy and work function", "of": {"face": "(0 0 0 1)", "termination": "half a plane of Fe, with Si at 0.87 Å beneath it as cut"}, "method": {"name": "r²SCAN on a slab", "program": "dft", "known_error": "In our r²SCAN tests on four faces of Fe and Ni, work functions were 0.25 to 1.0 eV too low, and Fe's mean surface energy matched measurement; other magnets' are untested."}, "notes": ["The slab was started in the crystal's magnetic order, and no other was tried at the face.", "The surface stress is rough: in our test on one face of a metal, it went from 0.8 to 1.9 N/m with the mesh and the thickness.", "The moments are sizes, for each element's outermost atoms, however deep those lie. Each is within a sphere whose radius is about 0.4 of its atom's shortest bond, so a change in that bond at the face changes the value by that alone.", "The cut leaves half of one plane on each side, and a face that ends in a whole plane can have very different values.", "The slab is bare and stoichiometric. A learned potential (PET-OMat) chose its cut and starting positions, from which r²SCAN relaxed it. A reconstruction may have been missed, and no other thickness was tried.", "The remaining notes are on the crystal's structure and ground state.", "r²SCAN puts the magnetic metals Cr, Fe and Co too low in energy beside many of their compounds, so one that has been made can seem unstable, most of all where that element is among its competing phases.", "r²SCAN can give a metal moments that are too large, or that the real one lacks, and can choose the wrong order."], "values": {"surface_energy_J_per_m2": 1.76, "work_function_eV": 4.11, "tensile_surface_stress_averaged_over_directions_N_per_m": 0.2, "outer_atoms_move_out_from_slab_middle_A": {"Fe": -0.13}, "moment_within_spheres_of_topmost_atoms_μB": {"Fe": 2.76}, "their_moment_within_spheres_in_the_crystal_μB": {"Fe": 0.0}}, "structure": {"cell": {"a": 3.898, "c": 4.813}, "sites": [["Fe", "1a", 0, 0, 0], ["Fe", "1b", 0, 0, 0.5], ["Fe", "2d", "1/3", "2/3", 0.1789], ["Si", "2d", "1/3", "2/3", 0.6797]], "relaxed_in": "r²SCAN", "starting_structure": "a calculated one from the Materials Project", "slab": {"atoms": 48, "thickness_A": 19.3, "surface_cell": {"a": 3.9, "b": 6.75, "gamma": 90.0}}}, "ground_state": {"method": "r²SCAN", "program": "dft", "energy_above_hull_meV_per_atom": 28, "magnetic_order": "antiferromagnetic"}, "notes_on_the_results": {"notes": ["The cut breaks 38.0 Fe–Si (2.41 Å) and 30.4 Fe–Fe (2.41 to 2.73 Å) bonds per nm², for the two new faces together.", "Another cut of this face gives 1.96 J/m², as the mean of its two sides."]}, "run_times": {"this_property": ["The learned potential PET-OMat, first guess at the structure, which DFT may not use (12 atoms): 9 s on 4 vCPUs (AMD EPYC).", "The learned potential PET-OMat, screening and relaxations of candidate slabs, 4 runs: from 27 s (at most 96 atoms, 1 face) to 2.2 min (at most 96 atoms, 12 faces) on 16 vCPUs, summing to 4.2 min.", "r²SCAN relaxation in a fixed cell, 4 runs (spin-polarised, cell with vacuum): from 2.3 min (24 atoms, 100 k-points, 5 steps) to 33 min (48 atoms, 60 k-points, 5 steps) on 16 vCPUs (AMD EPYC), summing to 71 min.", "r²SCAN single point (72 atoms, 48 k-points, spin-polarised, cell with vacuum): 6.4 min on 32 vCPUs (AMD EPYC).", "r²SCAN single point, 7 runs (spin-polarised): from 15 s (12 atoms, 1,372 k-points) to 33 min (48 atoms, 112 k-points, cell with vacuum) on 16 vCPUs (AMD EPYC), summing to 46 min.", "Together these used 36 vCPU-hours.", "These runs were for 4 cuts of its faces together."]}}